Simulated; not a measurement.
{"series": "Wet etching by HF, with 6 further water molecules: SiF₃ bound to SiH₃ through a bridge", "what_changes": "the bridge", "about": "These values are gathered from the members' own records, and the series may have further members that aren't given here. A pair of members is compared in the methods that have both. The methods disagree on it if two put it in opposite orders, each by more than any stated margin, and it's otherwise too close to tell if one is within that margin. Signs are counted likewise. A percentage is null where the mean size is within the margin. Agreement between methods doesn't show that they're right.", "quantities": [{"quantity": "the free-energy barrier at 25 °C, in kJ/mol, as the largest rise from the separate reactants, their complex or an intermediate", "methods_and_checks": ["Each cluster is a free molecule, whose name gives the bond that breaks after a dash, or as atoms 1 and 2 of its SMILES, and one step's rate isn't a film's etch rate. The functionals' values are def2-TZVPD single points by PySCF 2.15.1, in SMD water unless another continuum is named, on B3LYP-D4's structures, which a learned potential proposed, and with B3LYP-D4's vibrations. Any CCSD(T) is Psi4 1.11's DLPNO, with MP2's correction to the basis limit and ωB97M-V's solvation. The separate reactants are the cluster alone, and the etchant with its waters, each at 1 mol/L but for water, which is pure. Every method's barrier is along the path whose top is the lowest found by ωB97M-V, though it may start from a minimum beside that path, and every method's highest free energy is on that same path, which needn't be the lowest by the other methods. These calculations missed their check against measurements. ωB97M-V's barriers are 13 kJ/mol (17%) off on average for molecules in water, and order 49 of 53 clearly different pairs rightly, but its differences are about as far off as the measured ones are large. Against films' etch rates it's 27 kJ/mol (30%) off for Si, Ge and their compounds, and 44 (54%) too low for metals' oxides. It orders only 24 of 35 clear pairs of films rightly, and wrongly makes nitride faster than silica in dilute HF, and Ge slower than Si in H₂O₂."], "members": [{"member": "SiF₃–OSiH₃", "note": "Associative. Its record lists a doubt.", "ωB97M-V": 31.9, "PBE0-D3(BJ)": 34.6, "r²SCAN-D4": 26.3, "LC-ωPBE-D3(BJ)": 34.1, "ωB97M-V in C-PCM": 47.8}, {"member": "SiF₃–NHSiH₃", "note": "Associative.", "ωB97M-V": 38.4, "PBE0-D3(BJ)": 37.0, "r²SCAN-D4": 32.7, "LC-ωPBE-D3(BJ)": 41.6, "ωB97M-V in C-PCM": 48.9}, {"member": "SiF₃–N(SiH₃)₂", "note": "Associative.", "ωB97M-V": 31.5, "PBE0-D3(BJ)": 36.0, "r²SCAN-D4": 32.4, "LC-ωPBE-D3(BJ)": 33.8, "ωB97M-V in C-PCM": 36.0}], "agreement": {"margin": 4.0, "all methods": {"on_each_member's_sign": {"agree": 3, "disagree": 0}, "on_each_pair's_order": {"agree": 0, "disagree": 1, "too_close_to_tell": 2}}, "PBE0-D3(BJ) against ωB97M-V": {"on_each_member's_sign": {"agree": 3, "disagree": 0}, "on_each_pair's_order": {"agree": 0, "disagree": 0, "too_close_to_tell": 3}, "mean_difference": 1.93, "mean_absolute_difference_as_percent_of_the_mean_size": 8.4, "mean_absolute_difference_in_changes_between_members_as_percent_of_their_mean_size": 85.5}, "r²SCAN-D4 against ωB97M-V": {"on_each_member's_sign": {"agree": 3, "disagree": 0}, "on_each_pair's_order": {"agree": 1, "disagree": 0, "too_close_to_tell": 2}, "mean_difference": -3.47, "mean_absolute_difference_as_percent_of_the_mean_size": 12.0, "mean_absolute_difference_in_changes_between_members_as_percent_of_their_mean_size": 95.7}, "LC-ωPBE-D3(BJ) against ωB97M-V": {"on_each_member's_sign": {"agree": 3, "disagree": 0}, "on_each_pair's_order": {"agree": 2, "disagree": 0, "too_close_to_tell": 1}, "mean_difference": 2.57, "mean_absolute_difference_as_percent_of_the_mean_size": 7.6, "mean_absolute_difference_in_changes_between_members_as_percent_of_their_mean_size": 14.5}, "ωB97M-V in C-PCM against ωB97M-V": {"on_each_member's_sign": {"agree": 3, "disagree": 0}, "on_each_pair's_order": {"agree": 1, "disagree": 0, "too_close_to_tell": 2}, "mean_difference": 10.3, "mean_absolute_difference_as_percent_of_the_mean_size": 30.4, "mean_absolute_difference_in_changes_between_members_as_percent_of_their_mean_size": 165.2}}}, {"quantity": "the path's highest free energy above the separate reactants at 25 °C, in kJ/mol", "methods_and_checks": ["Each cluster is a free molecule, whose name gives the bond that breaks after a dash, or as atoms 1 and 2 of its SMILES, and one step's rate isn't a film's etch rate. The functionals' values are def2-TZVPD single points by PySCF 2.15.1, in SMD water unless another continuum is named, on B3LYP-D4's structures, which a learned potential proposed, and with B3LYP-D4's vibrations. Any CCSD(T) is Psi4 1.11's DLPNO, with MP2's correction to the basis limit and ωB97M-V's solvation. The separate reactants are the cluster alone, and the etchant with its waters, each at 1 mol/L but for water, which is pure. Every method's barrier is along the path whose top is the lowest found by ωB97M-V, though it may start from a minimum beside that path, and every method's highest free energy is on that same path, which needn't be the lowest by the other methods. These calculations missed their check against measurements. ωB97M-V's barriers are 13 kJ/mol (17%) off on average for molecules in water, and order 49 of 53 clearly different pairs rightly, but its differences are about as far off as the measured ones are large. Against films' etch rates it's 27 kJ/mol (30%) off for Si, Ge and their compounds, and 44 (54%) too low for metals' oxides. It orders only 24 of 35 clear pairs of films rightly, and wrongly makes nitride faster than silica in dilute HF, and Ge slower than Si in H₂O₂."], "members": [{"member": "SiF₃–OSiH₃", "ωB97M-V": 31.9, "PBE0-D3(BJ)": 34.6, "r²SCAN-D4": 26.3, "LC-ωPBE-D3(BJ)": 34.1, "ωB97M-V in C-PCM": 47.8}, {"member": "SiF₃–NHSiH₃", "ωB97M-V": 36.3, "PBE0-D3(BJ)": 37.0, "r²SCAN-D4": 29.9, "LC-ωPBE-D3(BJ)": 38.9, "ωB97M-V in C-PCM": 48.9}, {"member": "SiF₃–N(SiH₃)₂", "ωB97M-V": 28.7, "PBE0-D3(BJ)": 33.4, "r²SCAN-D4": 26.1, "LC-ωPBE-D3(BJ)": 32.6, "ωB97M-V in C-PCM": 36.0}], "agreement": {"margin": 4.0, "all methods": {"on_each_member's_sign": {"agree": 3, "disagree": 0}, "on_each_pair's_order": {"agree": 0, "disagree": 0, "too_close_to_tell": 3}}, "PBE0-D3(BJ) against ωB97M-V": {"on_each_member's_sign": {"agree": 3, "disagree": 0}, "on_each_pair's_order": {"agree": 0, "disagree": 0, "too_close_to_tell": 3}, "mean_difference": 2.7, "mean_absolute_difference_as_percent_of_the_mean_size": 8.4, "mean_absolute_difference_in_changes_between_members_as_percent_of_their_mean_size": 52.6}, "r²SCAN-D4 against ωB97M-V": {"on_each_member's_sign": {"agree": 3, "disagree": 0}, "on_each_pair's_order": {"agree": 0, "disagree": 0, "too_close_to_tell": 3}, "mean_difference": -4.87, "mean_absolute_difference_as_percent_of_the_mean_size": 15.1, "mean_absolute_difference_in_changes_between_members_as_percent_of_their_mean_size": 50.0}, "LC-ωPBE-D3(BJ) against ωB97M-V": {"on_each_member's_sign": {"agree": 3, "disagree": 0}, "on_each_pair's_order": {"agree": 2, "disagree": 0, "too_close_to_tell": 1}, "mean_difference": 2.9, "mean_absolute_difference_as_percent_of_the_mean_size": 9.0, "mean_absolute_difference_in_changes_between_members_as_percent_of_their_mean_size": 22.4}, "ωB97M-V in C-PCM against ωB97M-V": {"on_each_member's_sign": {"agree": 3, "disagree": 0}, "on_each_pair's_order": {"agree": 1, "disagree": 0, "too_close_to_tell": 2}, "mean_difference": 11.9, "mean_absolute_difference_as_percent_of_the_mean_size": 36.9, "mean_absolute_difference_in_changes_between_members_as_percent_of_their_mean_size": 113.2}}}, {"quantity": "the free energy of the whole reaction with the neutral reagent, between separate molecules with no explicit water at 25 °C, in kJ/mol", "methods_and_checks": ["Each cluster is a free molecule, whose name gives the bond that breaks after a dash, or as atoms 1 and 2 of its SMILES, and one step's rate isn't a film's etch rate. The functionals' values are def2-TZVPD single points by PySCF 2.15.1, in SMD water unless another continuum is named, on B3LYP-D4's structures, which a learned potential proposed, and with B3LYP-D4's vibrations. Any CCSD(T) is Psi4 1.11's DLPNO, with MP2's correction to the basis limit and ωB97M-V's solvation. The separate reactants are the cluster alone, and the etchant with its waters, each at 1 mol/L but for water, which is pure.", "Against eight measured equilibria, ωB97M-V's net reactions are 28 kJ/mol (109%) too favourable for the four in which HF replaces a borate's OH, and 6 (47%) off on average for the rest.", "Against the NBS tables (Wagman et al., J. Phys. Chem. Ref. Data 11, Suppl. 2, 1982), ωB97M-V in SMD hydrates a lone HF 14 kJ/mol (43%) too weakly, and a water 4 kJ/mol (16%) too strongly, which by itself makes the side with HF too high."], "members": [{"member": "SiF₃–OSiH₃", "ωB97M-V": -10.3, "PBE0-D3(BJ)": -9.0, "r²SCAN-D4": -14.7, "LC-ωPBE-D3(BJ)": -5.9, "CCSD(T)": -10.4, "ωB97M-V in C-PCM": -7.1}, {"member": "SiF₃–NHSiH₃", "ωB97M-V": -42.2, "PBE0-D3(BJ)": -39.2, "r²SCAN-D4": -49.1, "LC-ωPBE-D3(BJ)": -36.0, "CCSD(T)": -45.0, "ωB97M-V in C-PCM": -45.2}, {"member": "SiF₃–N(SiH₃)₂", "ωB97M-V": -50.0, "PBE0-D3(BJ)": -47.3, "r²SCAN-D4": -57.0, "LC-ωPBE-D3(BJ)": -43.2, "CCSD(T)": -53.4, "ωB97M-V in C-PCM": -51.4}], "agreement": {"margin": 4.0, "all methods": {"on_each_member's_sign": {"agree": 3, "disagree": 0}, "on_each_pair's_order": {"agree": 3, "disagree": 0}}, "PBE0-D3(BJ) against ωB97M-V": {"on_each_member's_sign": {"agree": 3, "disagree": 0}, "on_each_pair's_order": {"agree": 3, "disagree": 0}, "mean_difference": 2.33, "mean_absolute_difference_as_percent_of_the_mean_size": 6.8, "mean_absolute_difference_in_changes_between_members_as_percent_of_their_mean_size": 4.3}, "r²SCAN-D4 against ωB97M-V": {"on_each_member's_sign": {"agree": 3, "disagree": 0}, "on_each_pair's_order": {"agree": 3, "disagree": 0}, "mean_difference": -6.1, "mean_absolute_difference_as_percent_of_the_mean_size": 17.9, "mean_absolute_difference_in_changes_between_members_as_percent_of_their_mean_size": 6.5}, "LC-ωPBE-D3(BJ) against ωB97M-V": {"on_each_member's_sign": {"agree": 3, "disagree": 0}, "on_each_pair's_order": {"agree": 3, "disagree": 0}, "mean_difference": 5.8, "mean_absolute_difference_as_percent_of_the_mean_size": 17.0, "mean_absolute_difference_in_changes_between_members_as_percent_of_their_mean_size": 6.0}, "CCSD(T) against ωB97M-V": {"on_each_member's_sign": {"agree": 3, "disagree": 0}, "on_each_pair's_order": {"agree": 3, "disagree": 0}, "mean_difference": -2.1, "mean_absolute_difference_as_percent_of_the_mean_size": 6.1, "mean_absolute_difference_in_changes_between_members_as_percent_of_their_mean_size": 8.3}, "ωB97M-V in C-PCM against ωB97M-V": {"on_each_member's_sign": {"agree": 3, "disagree": 0}, "on_each_pair's_order": {"agree": 3, "disagree": 0}, "mean_difference": -0.4, "mean_absolute_difference_as_percent_of_the_mean_size": 7.4, "mean_absolute_difference_in_changes_between_members_as_percent_of_their_mean_size": 15.6}}}]}